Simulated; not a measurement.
{"formula": "RaFeAtO6", "space_group": "P312", "property": "Bader charges", "method": {"name": "r²SCAN+U (U = 2.5 eV on Fe), with Bader's analysis of the density", "program": "our DFT code", "known_error": "In our tests on over 100 crystals, our DFT code's and VASP's mean charges of an element differed by 0.01 e in the median, and by about 0.3 e at most, in perchlorates, where our DFT code's match a calculation with all the electrons."}, "notes": ["A Bader charge is not an oxidation state: in a salt it's usually smaller, and in an alloy it also counts how the atoms share the space.", "Our own script averages the atoms' charges, and gives any maximum of the density on a bond between two like atoms of a non-metal or metalloid to those atoms.", "The values leave out spin–orbit coupling.", "The remaining notes are on the crystal's structure and ground state.", "Nearly all the compounds of At and Ra from which the hull is built are copies of like elements' compounds, so a missing competing phase is likelier than usual.", "Spin–orbit coupling, left out unless a result names it, is strong in At. In our r²SCAN tests it raised four astatides' formation energies by 0.2 eV per At atom, lowered KAtF₄'s by as much, and narrowed the astatides' gaps by up to 0.9 eV.", "In our tests on oxides, the gap in r²SCAN with a U missed measured ones by 0.5 eV on average, and was about as often too wide as too narrow.", "r²SCAN+U can choose the wrong magnetic order, or give one to a crystal that really has none."], "structure": {"cell": {"a": 5.385, "c": 5.96}, "sites": [["Ra", "1a", 0, 0, 0], ["Fe", "1d", "1/3", "2/3", 0.5], ["At", "1f", "2/3", "1/3", 0.5], ["O", "6l", 0.3914, 0.0048, 0.6913]], "relaxed_in": "r²SCAN+U (U = 2.5 eV on Fe)", "starting_structure": "a guess, made by putting other elements into another crystal's structure, with its cell estimated from like compounds, by learned potentials and a fit to DFT's volumes"}, "values": {"mean_charges_e": {"Ra": 1.75, "Fe": 1.93, "At": 3.29, "O": -1.16}, "mean_basin_volumes_Å3": {"Ra": 30.3, "Fe": 7.8, "At": 11.6, "O": 16.5}}, "ground_state": {"method": "r²SCAN+U", "program": "our DFT code", "energy_above_hull_meV_per_atom": 40, "magnetic_order": "antiferromagnetic"}, "run_times": {"this_property": ["Our DFT code, r²SCAN+U single point with Bader charges (18 atoms, 192 k-points, spin-polarised): 1.8 min on 16 vCPUs (Intel Xeon)."]}}